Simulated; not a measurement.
{"formula": "Sr2CeThP4", "space_group": "P2/m", "property": "electric field gradients and quadrupole couplings", "method": {"name": "r²SCAN+rVV10", "program": "dft", "known_error": "In our tests on 74 crystals, 83 quadrupole couplings of various elements lay typically 10% from the measured ones, and within 25% four times in five, though small ones can be far off."}, "notes": ["The gradients are for atoms at rest. Vzz is the tensor's principal value of largest size. A coupling is the size of eQVzz/h, for the isotope's tabulated quadrupole moment Q (Stone, IAEA, INDC(NDS)-0833, 2021). A site's number counts its element's sites in the structure's order.", "Spin–orbit coupling is left out, which can move the gradients at and beside Ce and Th. In our tests it moved some heavy elements' by next to nothing, and Bi's in Bi₂Se₃ by over half.", "We haven't compared a gradient at Th with measurement, so the known error doesn't cover it.", "The remaining notes are on the crystal's structure and ground state.", "r²SCAN leaves the 4f electron of trivalent Ce at the Fermi level, which can make an insulator a metal. A partly filled 4f shell has several states in r²SCAN, and a calculation can end in one that is up to 0.1 eV per atom above the lowest."], "caution": "Some of these results are doubtful; see the notes after them.", "structure": {"cell": {"a": 7.326, "b": 4.232, "c": 7.382, "beta": 109.34}, "sites": [["Sr", "1a", 0, 0, 0], ["Sr", "1e", 0.5, 0.5, 0], ["Ce", "1f", 0, 0.5, 0.5], ["Th", "1g", 0.5, 0, 0.5], ["P", "2m", 0.2366, 0, 0.7203], ["P", "2n", 0.2555, 0.5, 0.2762]], "relaxed_in": "r²SCAN+rVV10", "starting_structure": "a calculated one from the Alexandria database"}, "values": {"sites": {"Sr1": {"Vzz_1e21_V_per_m2": -2.1, "asymmetry": 0.21, "Vzz_axis": "at 51° to its shortest bond (to P)", "isotope": "87Sr", "quadrupole_coupling_size_MHz": 15.5, "highest_NQR_line_MHz": 2.57}, "Sr2": {"Vzz_1e21_V_per_m2": -2.04, "asymmetry": 0.21, "Vzz_axis": "at 51° to its shortest bond (to P)", "isotope": "87Sr", "quadrupole_coupling_size_MHz": 15.0, "highest_NQR_line_MHz": 2.5}, "Ce": {"Vzz_1e21_V_per_m2": null}, "Th": {"Vzz_1e21_V_per_m2": 10.3, "asymmetry": 0.05, "isotope": "229Th", "quadrupole_coupling_size_MHz": 774, "highest_NQR_line_MHz": 232}, "P1": {"Vzz_1e21_V_per_m2": -0.94, "asymmetry": 0.93}, "P2": {"Vzz_1e21_V_per_m2": 1.05, "asymmetry": 0.36}}}, "ground_state": {"method": "r²SCAN+rVV10", "program": "dft", "energy_above_hull_meV_per_atom": 2, "magnetic_order": "none"}, "notes_on_the_results": {"notes": ["In 10²¹ V/m², Vzz comes out as +5.12 (asymmetry 0.07) at Ce. That isn't given as a value, since the f shell may be partly filled, and this calculation can't be relied on for which of its orbitals are filled.", "Where the asymmetry is near 1, Vzz's sign and axis say little.", "The remaining notes are on the crystal's structure and ground state.", "At its size, the gap in r²SCAN+rVV10 is typically 20 to 40% too narrow, by our tests, and can be under half the real one.", "Its Ce comes out tetravalent, with no moment, which is doubtful in a compound without N, O, F or Cl: in our tests Ce was trivalent in all 30 such compounds that had a gap and a measured structure, though most of their formulas ask for that. So the real crystal, if it exists, may have moments on Ce, and then a narrower gap or none, whatever the method's usual error."]}, "run_times": {"this_property": ["r²SCAN+rVV10 single point with electric field gradients (8 atoms, 200 k-points): 73 s on 4 vCPUs (Intel Xeon)."]}}